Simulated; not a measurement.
{"formula": "K2HgPo2", "space_group": "Ibam", "property": "orbital make-up of the electronic states", "method": {"name": "r²SCAN+rVV10, with Löwdin's projections of the states", "program": "our DFT code", "known_error": "In our tests on 61 crystals, our DFT code and VASP agreed within 0.05 eV on a centre and 1 point on a share nine times in ten, but another choice of orbitals often changes a share by 10 to 60% of itself, and typically moves a centre by 0.1 eV, or by 0.3 for an early metal's d and 0.7 for a metal's p."}, "notes": ["Our DFT code projects the states on free atoms' orbitals, made orthogonal by Löwdin's method, and our own script averages over energy, so counts and shares are approximate.", "A shell's centre is the mean energy of the middle 80% of its filled states, over all its element's atoms, and its marks are the means around their 10% and 90% points. Its count includes its share of the bonds, so a formally empty shell has one too.", "Energies are from the valence-band top, and states are counted down to −17 eV. A shell may have gaps between its marks, so its centre is a mean and needn't be a level. Weight in a distant band can pull a mark far out, and the centre too.", "The shares of the highest filled and the lowest empty state are means over any states that are degenerate with them. Those within 0.3 eV can differ, since a flatter band nearby can outweigh that state.", "These states are calculated without spin–orbit coupling, which would split Hg 5d and Po 6p, and could mix or swap the make-up of the band edges.", "The remaining notes are on the crystal's structure and ground state.", "Nearly all the compounds of Po from which the hull is built are copies of like elements' compounds, so a missing competing phase is likelier than usual.", "The ground state's two gaps alone don't show whether spin–orbit coupling has inverted the bands.", "Without spin–orbit coupling, the gap in r²SCAN+rVV10 of a compound of Pb, Bi or Po can be far wider than the real one, as it is in PbTe and Bi₂Te₃.", "With spin–orbit coupling a gap in r²SCAN+rVV10 is usually too narrow, unless the bands are inverted, so it needn't be nearer the real one than the gap without."], "caution": "Some of these results are doubtful; see the notes after them.", "structure": {"cell": {"a": 7.444, "b": 14.467, "c": 7.417}, "sites": [["K", "8j", 0.1955, 0.3652, 0], ["Hg", "4a", 0, 0, 0.25], ["Po", "8j", 0.2113, 0.1176, 0]], "relaxed_in": "r²SCAN+rVV10", "starting_structure": "a guess, made by putting other elements into another crystal's structure, with its cell estimated from like compounds, by learned potentials and a fit to DFT's volumes"}, "values": {"filled_shells": {"K 3p": {"electrons_per_atom": 6.0, "centre_eV": -14.11, "lower_mark_eV": -14.2, "upper_mark_eV": -14.1}, "Hg 5d": {"electrons_per_atom": 10.0, "centre_eV": -6.77, "lower_mark_eV": -6.9, "upper_mark_eV": -6.6}, "Po 6p": {"electrons_per_atom": 5.0, "centre_eV": -1.22, "lower_mark_eV": -3.6, "upper_mark_eV": -0.4}}, "shares_within_0.3_eV_of_the_valence_band_top_percent": {"Po 6p": 94, "Hg 5d": 3, "the rest": 2}, "shares_within_0.3_eV_of_the_conduction_band_bottom_percent": {"Po 6p": 47, "the rest": 53}, "shares_of_the_highest_filled_state_percent": {"Po 6p": 95, "Hg 5d": 4, "the rest": 1}, "shares_of_the_lowest_empty_state_percent": {"Po 6p": 51, "the rest": 49}}, "ground_state": {"method": "r²SCAN+rVV10", "program": "our DFT code", "energy_above_hull_meV_per_atom": 0, "magnetic_order": "none"}, "notes_on_the_results": {"notes": ["The highest energy at which K 3p holds most of the states is −14.02 eV, and the next band begins 1.60 eV above that.", "The rest of the states lies in shells that aren't named, such as most elements' outer s, or in no orbital, as between the atoms. At the conduction-band bottom it is so large that the named shells are a poor description. Most metals' empty p shells aren't projected on, so their neighbours' counts and shares take in part of that weight."]}, "run_times": {"this_property": ["Our DFT code, r²SCAN+rVV10 single point with density of states (10 atoms, 5×5×5 k-mesh, 9×9×9 k-mesh for the density of states): 78 s on 16 vCPUs (Intel Xeon)."]}}